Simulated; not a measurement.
{"formula": "Hf3Ni3As4", "space_group": "I-43d", "property": "phonon spectrum", "method": {"name": "harmonic phonons by finite displacements in r²SCAN", "program": "The DFT code for the forces and phonopy 4.13 for the interpolation, with our own scripts for the force constants and sums", "known_error": "In our tests of r²SCAN on insulators without moments, the highest optical frequency at Γ, without any longitudinal shift, was typically 1.3% from the measured one (91 crystals) and the entropy at 298 K 1.2% (62), with nine in ten within about 6 and 4%, but one soft polar mode was 30% too low."}, "notes": ["The force constants are from frozen waves at 3 distinct wavevectors, on a superlattice that is at least 14 Å across.", "The LO–TO splitting is from Born charges and ε∞ found by perturbation theory with r²SCAN.", "The sums over the modes are given whether or not the crystal survives to each temperature, and leave out anharmonicity and thermal expansion.", "An instability between the calculated wavevectors could be missed, as could a weak one to a uniform strain.", "The Debye temperature is that of a Debye spectrum with the same mean frequency, and can lie far from the usual one, which rests on the sound waves.", "The dispersion's lines are in the reciprocal axes of the conventional cell, and run from Γ up to the wave that doubles the primitive cell. A point with * is interpolated, which is least sure for the lowest branches, and can make a real mode imaginary. At ζ = 0 the longitudinal modes have their shift for that direction.", "The values leave out spin–orbit coupling."], "structure": {"cell": {"a": 8.585}, "sites": [["Hf", "12a", 0.375, 0, 0.25], ["Ni", "12b", 0.875, 0, 0.25], ["As", "16c", 0.0802, 0.0802, 0.0802]], "relaxed_in": "r²SCAN", "starting_structure": "a calculated one from the Alexandria database"}, "values": {"has_imaginary_modes": false, "highest_frequency_cm-1": 302, "optical_frequencies_at_gamma_cm-1": [77, 77, 81, 81, 81, 84, 104, 104, 104, 119, 119, 119, 122, 122, 122, 142, 142, 142, 144, 144, 144, 144, 144, 151, 151, 151, 153, 168, 168, 168, 178, 178, 178, 182, 198, 198, 198, 223, 223, 225, 225, 225, 241, 241, 241, 252, 252, 252, 257, 257, 257, 271, 292, 292, 292, 302, 302], "frequencies_at_zone_boundary_cm-1": {"N": [59, 59, 62, 62, 69, 69, 85, 85, 94, 94, 101, 101, 108, 108, 114, 114, 127, 127, 140, 140, 149, 149, 151, 151, 154, 154, 160, 160, 162, 162, 168, 168, 171, 171, 173, 173, 178, 178, 199, 199, 214, 214, 231, 231, 235, 235, 246, 246, 248, 248, 253, 253, 255, 255, 287, 287, 295, 295, 299, 299], "H": [64, 64, 64, 64, 64, 64, 83, 83, 83, 83, 95, 95, 120, 120, 120, 120, 120, 120, 154, 154, 154, 154, 154, 154, 160, 160, 160, 160, 166, 166, 169, 169, 169, 169, 169, 169, 196, 196, 196, 196, 196, 196, 220, 220, 245, 245, 245, 245, 250, 250, 250, 250, 250, 250, 293, 293, 293, 293, 293, 293]}, "dispersion_cm-1": {"(ζ, 0, 0)": {"ζ = 0": [0, 0, 0, 77, 77, 81, 81, 84, 86, 104, 104, 104, 119, 119, 119, 122, 122, 122, 142, 142, 142, 144, 144, 144, 144, 149, 151, 151, 153, 157, 168, 168, 178, 178, 178, 180, 182, 198, 198, 198, 223, 223, 225, 225, 225, 241, 241, 241, 252, 252, 257, 257, 257, 260, 271, 292, 292, 296, 302, 302], "ζ = 1/2*": [43, 43, 66, 72, 74, 74, 80, 80, 95, 95, 96, 102, 102, 110, 115, 125, 125, 126, 138, 146, 146, 148, 149, 153, 153, 156, 156, 158, 160, 164, 166, 166, 173, 173, 175, 175, 175, 195, 195, 199, 205, 218, 226, 226, 236, 242, 242, 243, 250, 250, 252, 252, 256, 258, 281, 293, 293, 295, 298, 300], "ζ = 1": [64, 64, 64, 64, 64, 64, 83, 83, 83, 83, 95, 95, 120, 120, 120, 120, 120, 120, 154, 154, 154, 154, 154, 154, 160, 160, 160, 160, 166, 166, 169, 169, 169, 169, 169, 169, 196, 196, 196, 196, 196, 196, 220, 220, 245, 245, 245, 245, 250, 250, 250, 250, 250, 250, 293, 293, 293, 293, 293, 293]}, "(ζ, ζ, 0)": {"ζ = 0": [0, 0, 0, 77, 77, 81, 81, 84, 86, 104, 104, 104, 119, 119, 119, 122, 122, 122, 142, 142, 142, 144, 144, 144, 144, 149, 151, 151, 153, 157, 168, 168, 178, 178, 178, 180, 182, 198, 198, 198, 223, 223, 225, 225, 225, 241, 241, 241, 252, 252, 257, 257, 257, 260, 271, 292, 292, 296, 302, 302], "ζ = 1/4*": [36, 37, 61, 73, 73, 76, 81, 83, 84, 98, 101, 107, 108, 108, 118, 120, 124, 128, 139, 141, 145, 147, 148, 148, 152, 152, 152, 155, 157, 159, 166, 168, 174, 175, 177, 177, 178, 194, 198, 200, 215, 218, 226, 229, 229, 239, 242, 243, 251, 252, 254, 255, 256, 258, 277, 292, 293, 295, 301, 301], "ζ = 1/2": [59, 59, 62, 62, 69, 69, 85, 85, 94, 94, 101, 101, 108, 108, 114, 114, 127, 127, 140, 140, 149, 149, 151, 151, 154, 154, 160, 160, 162, 162, 168, 168, 171, 171, 173, 173, 178, 178, 199, 199, 214, 214, 231, 231, 235, 235, 246, 246, 248, 248, 253, 253, 255, 255, 287, 287, 295, 295, 299, 299]}, "(ζ, ζ, ζ)": {"ζ = 0": [0, 0, 0, 77, 77, 81, 81, 84, 86, 104, 104, 104, 119, 119, 119, 122, 122, 122, 142, 142, 142, 144, 144, 144, 144, 149, 151, 151, 153, 157, 168, 168, 178, 178, 178, 180, 182, 198, 198, 198, 223, 223, 225, 225, 225, 241, 241, 241, 252, 252, 257, 257, 257, 260, 271, 292, 292, 296, 302, 302], "ζ = 1/2*": [55, 55, 67, 67, 67, 67, 86, 86, 100, 100, 101, 101, 101, 101, 125, 125, 125, 125, 141, 141, 146, 146, 146, 146, 157, 157, 163, 163, 164, 164, 164, 164, 168, 168, 168, 168, 188, 188, 188, 188, 219, 219, 234, 234, 234, 234, 248, 248, 248, 248, 251, 251, 252, 252, 290, 290, 290, 290, 300, 300], "ζ = 1": [64, 64, 64, 64, 64, 64, 83, 83, 83, 83, 95, 95, 120, 120, 120, 120, 120, 120, 154, 154, 154, 154, 154, 154, 160, 160, 160, 160, 166, 166, 169, 169, 169, 169, 169, 169, 196, 196, 196, 196, 196, 196, 220, 220, 245, 245, 245, 245, 250, 250, 250, 250, 250, 250, 293, 293, 293, 293, 293, 293]}}, "density_of_states": {"bin_width_cm-1": 20, "percent_of_modes": [0, 0, 3, 7, 8, 7, 6, 15, 15, 5, 4, 6, 14, 0, 9, 1]}, "mean_frequency_cm-1": 173, "mean_frequency_by_element_cm-1": {"Hf": 107, "Ni": 220, "As": 187}, "debye_temperature_of_the_mean_frequency_K": 331, "widest_gap_cm-1": 11, "branch_groups": [{"branches": 18, "range_cm-1": [0, 129], "kinetic_energy_percent": {"Hf": 81, "As": 12}}, {"branches": 36, "range_cm-1": [138, 260], "kinetic_energy_percent": {"As": 56, "Ni": 35}}, {"branches": 6, "range_cm-1": [271, 302], "kinetic_energy_percent": {"Ni": 69, "As": 30}}], "zero_point_energy_meV_per_atom": 32.1, "vibrational_free_energy_meV_per_atom": {"50 K": 32, "100 K": 28, "200 K": 10, "298 K": -19, "600 K": -150, "1000 K": -384}, "vibrational_entropy_J_per_K_mol_atoms": {"50 K": 3.1, "100 K": 10.6, "200 K": 23.7, "298 K": 32.7, "600 K": 49.6, "1000 K": 62.2}, "isochoric_heat_capacity_J_per_K_mol_atoms": {"50 K": 6.6, "100 K": 15.3, "200 K": 21.7, "298 K": 23.4, "600 K": 24.5, "1000 K": 24.8}, "isochoric_specific_heat_at_298_K_J_per_g_K": 0.231, "mean_on_site_force_constant_N_per_m": {"Hf": 138, "Ni": 182, "As": 166}, "rms_displacement_along_one_axis_at_298_K_Å": {"Hf": 0.075, "Ni": 0.069, "As": 0.067}, "rms_displacement_along_one_axis_at_0_K_Å": {"Hf": 0.032, "Ni": 0.039, "As": 0.037}}, "ground_state": {"method": "r²SCAN", "program": "dft", "energy_above_hull_meV_per_atom": 0, "magnetic_order": "none"}, "notes_on_the_results": {"notes": ["The optical frequencies at Γ are without the shift of the longitudinal modes, which takes none above the highest.", "The zone's boundary is listed only where a wave doubles the cell. The softest mode there has 75% of its kinetic energy on Hf, 13% on As and 12% on Ni, and moves the atoms mostly across the wavevector. Hf moves furthest.", "The remaining notes are on the crystal's structure and ground state.", "At its size, the gap in r²SCAN is typically 20 to 40% too narrow, by our tests, and can be under half the real one."]}, "run_times": {"this_property": ["r²SCAN single point (20 atoms, 128 k-points): 40 s on 4 vCPUs (Intel Xeon).", "r²SCAN single point, 24 runs: from 33 s (20 atoms, 128 k-points) to 2.6 min (40 atoms, 64 k-points) on 16 vCPUs, summing to 31 min.", "r²SCAN DFPT permittivity and Born charges with their ground state (20 atoms, 5×5×5 k-mesh, further k-points of its own for the field's response): 34 s on 16 vCPUs (AMD EPYC).", "phonopy, phonon spectrum and thermal properties from given force constants (20 atoms): 4 s on 4 vCPUs (AMD EPYC).", "phonopy, phonon density of states from given force constants (20 atoms): 3 s on 4 vCPUs (AMD EPYC).", "phonopy, phonon dispersion from given force constants (20 atoms): 2 s on 4 vCPUs (AMD EPYC).", "Together these used 8.4 vCPU-hours."]}}